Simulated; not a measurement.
{"formula": "AlSb", "space_group": "P6_3mc", "property": "self-trapping of a carrier as a small polaron", "of": {"carrier": "hole"}, "method": {"name": "r²SCAN+rVV10 supercell at one k-point, searched from several distortions in PBEsol, with the carrier's self-interaction avoided by taking its energy from an orbital of the distorted, neutral cell and its forces from a run with a twentieth of it", "program": "VASP 6.6.1, with our DFT code for the permittivities", "known_error": "In 34 cases in oxides and halides, of which only three were free holes, it agreed with measurement on whether a carrier traps itself."}, "notes": ["A starting distortion around a single atom was calculated for Sb, and for no other element.", "The values leave out spin–orbit coupling.", "The remaining notes are on the crystal's structure and ground state.", "The gap in r²SCAN+rVV10 is typically 20 to 30% too narrow, by our tests.", "With spin–orbit coupling a gap in r²SCAN+rVV10 is usually too narrow, so it needn't be nearer the real one than the gap without."], "values": {"trapping_energy_eV": 0.0}, "structure": {"cell": {"a": 4.339, "c": 7.156}, "sites": [["Al", "2b", "1/3", "2/3", 0], ["Sb", "2b", "1/3", "2/3", 0.3736]], "relaxed_in": "r²SCAN+rVV10", "starting_structure": "a calculated one from the Materials Project"}, "ground_state": {"method": "r²SCAN+rVV10", "program": "our DFT code", "energy_above_hull_meV_per_atom": 7, "magnetic_order": "none"}, "notes_on_the_results": {"notes": ["The supercell has 48 atoms, and its images lie 11.2 Å apart. In that cell, at one mean-value k-point, away from Γ, VASP relaxed one starting distortion with PBEsol, in which it never bound the hole, and then that one with r²SCAN+rVV10. In r²SCAN+rVV10, at that k-point, the undistorted cell's highest filled orbital is 88% on Sb and 12% on Al, counting only what lies within spheres about the atoms.", "No self-trapped hole was found. From the likeliest starting structure it spread too far to count as localised in both functionals, even when the forces that it exerts on the atoms were artificially increased. So the trapping energy is given as 0. A large polaron, wider than the cell, isn't ruled out.", "The remaining notes are on the crystal's structure and ground state.", "The crystal lies 7 meV per atom above another structure of this formula, a measured one (COD 9008832) in space group F-43m."]}, "run_times": {"this_property": ["Our DFT code, r²SCAN single point, 2 runs (4 atoms): 5 s (108 k-points) and 6 s (486 k-points) on 4 vCPUs (AMD EPYC).", "Our DFT code, r²SCAN single point with band energies, 2 runs (4 atoms, 108 k-points): 5 s (bands at 23 k-points) and 8 s (bands at 64 k-points) on 4 vCPUs (AMD EPYC).", "Our DFT code, r²SCAN DFPT Γ-point phonons, permittivity and Born charges with their ground state (4 atoms, 245 k-points, 600-point k-mesh for the density and further k-points of its own for the field's response): 1.9 min on 4 vCPUs (Intel Xeon)."]}}